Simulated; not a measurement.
{"formula": "Mg15In4Ga", "space_group": "P4/mmm", "property": "electric field gradients and quadrupole couplings", "method": {"name": "r²SCAN", "program": "dft", "known_error": "In our tests on 74 crystals, 83 quadrupole couplings of various elements lay typically 10% from the measured ones, and within 25% four times in five, though small ones can be far off."}, "notes": ["The gradients are for atoms at rest. Vzz is the tensor's principal value of largest size. A coupling is the size of eQVzz/h, for the isotope's tabulated quadrupole moment Q (Stone, IAEA, INDC(NDS)-0833, 2021). A site's number counts its element's sites in the structure's order.", "Spin–orbit coupling is left out, which can move the gradients at and beside In. In our tests it moved some heavy elements' by next to nothing, and Bi's in Bi₂Se₃ by over half."], "caution": "Some of these results are doubtful; see the notes after them.", "structure": {"cell": {"a": 4.439, "c": 22.141}, "sites": [["Mg", "1a", 0, 0, 0], ["Mg", "2e", 0, 0.5, 0.5], ["Mg", "2g", 0, 0, 0.1957], ["Mg", "2g", 0, 0, 0.3986], ["Mg", "4i", 0, 0.5, 0.0941], ["Mg", "4i", 0, 0.5, 0.2972], ["In", "2h", 0.5, 0.5, 0.1961], ["In", "2h", 0.5, 0.5, 0.3985], ["Ga", "1c", 0.5, 0.5, 0]], "relaxed_in": "r²SCAN", "starting_structure": "a calculated one from the Alexandria database"}, "values": {"sites": {"Mg1": {"Vzz_1e21_V_per_m2": -0.37, "asymmetry": 0.0, "isotope": "25Mg", "quadrupole_coupling_size_MHz": 1.78, "highest_NQR_line_MHz": 0.534}, "Mg2": {"Vzz_1e21_V_per_m2": -0.18, "asymmetry": 0.11, "isotope": "25Mg", "quadrupole_coupling_size_MHz": 0.872, "highest_NQR_line_MHz": 0.261}, "Mg3": {"Vzz_1e21_V_per_m2": -0.09, "asymmetry": 0.0, "isotope": "25Mg", "quadrupole_coupling_size_MHz": 0.417, "highest_NQR_line_MHz": 0.125}, "Mg4": {"Vzz_1e21_V_per_m2": -0.12, "asymmetry": 0.0, "isotope": "25Mg", "quadrupole_coupling_size_MHz": 0.58, "highest_NQR_line_MHz": 0.174}, "Mg5": {"Vzz_1e21_V_per_m2": -0.19, "asymmetry": 0.35, "isotope": "25Mg", "quadrupole_coupling_size_MHz": 0.932, "highest_NQR_line_MHz": 0.273}, "Mg6": {"Vzz_1e21_V_per_m2": -0.18, "asymmetry": 0.01, "isotope": "25Mg", "quadrupole_coupling_size_MHz": 0.855, "highest_NQR_line_MHz": 0.256}, "In1": {"Vzz_1e21_V_per_m2": 0.37, "asymmetry": 0.0, "isotope": "115In", "quadrupole_coupling_size_MHz": 6.92, "highest_NQR_line_MHz": 1.15}, "In2": {"Vzz_1e21_V_per_m2": null}, "Ga": {"Vzz_1e21_V_per_m2": 0.27, "asymmetry": 0.0, "Vzz_axis": "along c", "isotope": "69Ga", "quadrupole_coupling_size_MHz": 1.11, "highest_NQR_line_MHz": 0.555}}}, "ground_state": {"method": "r²SCAN", "program": "dft", "energy_above_hull_meV_per_atom": 12, "magnetic_order": "none"}, "notes_on_the_results": {"notes": ["In 10²¹ V/m², Vzz comes out as −0.15 (asymmetry 0.00) at In2. That isn't given as a value, since it changes much with the k-points.", "At Ga, a coarser mesh of k-points changes the gradient by 20%.", "By Löwdin's projections, Ga's p orbital along the axis of Vzz holds 1.16 electrons, and the two across it 1.20 each on average. These counts move charge from anions to cations, so they compare only between sites with like neighbours, and to about 0.03 electron. In our tests an imbalance of under 0.2 electron followed the gradient poorly.", "At Mg1, Mg2, Mg3, Mg4, Mg5, Mg6 and In1, a coarser mesh of k-points may change the gradient by up to a quarter, or by 0.04 × 10²¹ V/m² where it is small."]}, "run_times": {"this_property": ["r²SCAN single point with electric field gradients, 2 runs (20 atoms): 15 s (256 k-points) and 26 s (392 k-points) on 16 vCPUs (Intel Xeon).", "r²SCAN single point (20 atoms, 484 k-points): 16 s on 16 vCPUs (AMD EPYC).", "Together these used 15 vCPU-minutes."]}}